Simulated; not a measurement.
{"material": "GaAs₀.₄₃₇₅Sb₀.₅₆₂₅/Zn₀.₃₇₅Cd₀.₆₂₅Se on InP(110)", "family": "junctions between semiconductors of different families", "design": {"substrate": "InP", "face": "110", "first": "GaAs0.4375Sb0.5625", "second": "Zn0.375Cd0.625Se"}, "junction": "GaAs₀.₄₃₇₅Sb₀.₅₆₂₅/Zn₀.₃₇₅Cd₀.₆₂₅Se on InP(110)", "substrate": "InP", "face": "110", "method": "VASP. Each layer is strained to the substrate's lattice and relaxed in r²SCAN+rVV10. Its band edges are HSE06's, plus the shift that spin–orbit coupling gives the valence edge in r²SCAN. A superlattice of the two, relaxed in r²SCAN, lines them up. An alloy's conduction edge is the centre of its lowest unfolded valley. Its valence edge comes from the centre of its cell's three top levels, split again by the standard three-band formula, with its parents' calculated splitting under this strain and the cell's own strength of spin–orbit coupling.", "check_against_measurements": {"summary": "Against 14 measured junctions between families, the barrier for holes missed by 0.38 eV on average and by up to 0.75. Ten have germanium or its tin alloy as one side, six of them from one laboratory, and all ten steps came out too large in size. Only two join a III–V to a II–VI, and both came out about 0.2 eV too small. The other two, with silicon and copper chloride, came out 0.6 eV too small, and silicon-rich layers were left out of these rules after that was seen. Ten were measured on (001), where the offset depends on the interface's make-up, and all were calculated on (110). Barriers for electrons missed by 0.34 on average, their changes were no better than predicting none, and the gaps weren't scored.", "properties": {"barrier for holes": {"bar": "missed, with values 0.38 eV off on average against a bar of 0.34, though its error in a change is 0.17 where predicting no change has 0.49", "least_change_taken_as_resolved": "0.65 eV"}}, "failed": {"barrier for electrons": "an error in a change of 0.34 eV, against a bar of 0.17 and 0.33 for predicting no change"}}, "limits": "The atoms are at rest and the interfaces abrupt. Each layer is taken as coherent and uniform, whether or not it could be grown so. This method's gaps are mostly too small, by up to about 0.3 eV in cubic III–V compounds, 0.5 in cubic II–VI ones and 0.9 in ZnO, so it can close a narrow gap that is really open. Real interfaces between families mix and dope each other, which is left out. Against the centre of the top levels in cells of 256 atoms, in r²SCAN without spin–orbit coupling, an alloy's valence edge was mostly within 0.04 eV, but up to 0.12 too low in alloys of very unlike anions, whose highest, partly localised level lay up to 0.18 above it. The small cell also mixes the valleys, so the conduction edge can lie 0.3 eV above the cell's lowest level, and is then uncertain by about 0.1.", "definition": "A barrier is the step in energy that a carrier meets in passing from the first layer into the second, as the mean of the superlattice's two interfaces. For electrons it is the second layer's conduction edge less the first's, and for holes the first layer's valence edge less the second's.", "barriers_eV": {"HSE06": {"electrons": -0.381, "holes": 1.253}, "HSE06 with spin–orbit coupling": {"electrons": -0.381, "holes": 1.318}}, "alignment_as_calculated": "of type II, with electrons in the second layer and holes in the first, whose edges lie 0.31 eV apart (within the method's error of touching), though its smaller barrier is near enough to zero for the method's error to change the type", "first_layer": {"material": "GaAs0.4375Sb0.5625", "cell": "one special quasirandom structure of 32 atoms", "unstrained_a_by_Vegards_law_A": 5.909, "mean_strain_in_plane_percent": -0.41, "strain_along_growth_axis_percent": 0.29, "mean_tensile_stress_in_plane_GPa": -0.5, "mean_bond_lengths_A": {"Ga–As": 2.475, "Ga–Sb": 2.62}, "band_gap_eV": {"HSE06": 0.867, "HSE06 with spin–orbit coupling": 0.695}, "HSE06_valleys_above_conduction_edge_eV": {"Γ": [0.0], "L": [0.34, 0.33, 0.26, 0.28], "Δ": [0.69, 0.69, 0.6], "X": [0.81, 0.8, 0.7]}, "splitting_of_top_two_valence_bands_from_its_parents_under_this_strain_eV": 0.033, "small_cells_own_highest_level_above_the_valence_edge_eV": 0.034, "structure_before_relaxing": {"cell_A": [[8.323, 0.0, 0.0], [0.0, 11.77, 0.0], [0.0, 0.0, 8.377]], "symbols": ["Ga", "As", "Ga", "As", "Ga", "Sb", "Ga", "Sb", "Ga", "As", "Ga", "As", "Ga", "Sb", "Ga", "As", "Ga", "Sb", "Ga", "Sb", "Ga", "Sb", "Ga", "Sb", "Ga", "As", "Ga", "As", "Ga", "Sb", "Ga", "Sb"], "positions_A": [[0.0, 0.0, 1.047], [0.0, 1.471, 3.141], [2.081, 2.942, 3.141], [2.081, 4.414, 1.047], [0.0, 0.0, 5.236], [0.0, 1.471, 7.33], [2.081, 2.942, 7.33], [2.081, 4.414, 5.236], [0.0, 5.885, 1.047], [0.0, 7.356, 3.141], [2.081, 8.828, 3.141], [2.081, 10.299, 1.047], [0.0, 5.885, 5.236], [0.0, 7.356, 7.33], [2.081, 8.828, 7.33], [2.081, 10.299, 5.236], [4.161, 0.0, 1.047], [4.161, 1.471, 3.141], [6.242, 2.942, 3.141], [6.242, 4.414, 1.047], [4.161, 0.0, 5.236], [4.161, 1.471, 7.33], [6.242, 2.942, 7.33], [6.242, 4.414, 5.236], [4.161, 5.885, 1.047], [4.161, 7.356, 3.141], [6.242, 8.828, 3.141], [6.242, 10.299, 1.047], [4.161, 5.885, 5.236], [4.161, 7.356, 7.33], [6.242, 8.828, 7.33], [6.242, 10.299, 5.236]]}, "structure_after_relaxing": {"cell_A": [[8.323, 0.0, 0.0], [0.0, 11.77, 0.0], [0.0, 0.0, 8.381]], "symbols": ["Ga", "As", "Ga", "As", "Ga", "Sb", "Ga", "Sb", "Ga", "As", "Ga", "As", "Ga", "Sb", "Ga", "As", "Ga", "Sb", "Ga", "Sb", "Ga", "Sb", "Ga", "Sb", "Ga", "As", "Ga", "As", "Ga", "Sb", "Ga", "Sb"], "positions_A": [[0.009, -0.093, 1.14], [0.048, 1.406, 3.105], [1.995, 2.922, 3.047], [2.06, 4.442, 1.114], [0.108, -0.002, 5.129], [0.034, 1.426, 7.355], [2.076, 3.056, 7.458], [2.064, 4.439, 5.201], [0.1, 5.913, 1.144], [0.028, 7.411, 3.101], [2.078, 8.832, 3.127], [2.066, 10.268, 1.085], [0.003, 6.023, 5.128], [0.029, 7.396, 7.361], [2.065, 8.996, 7.332], [2.058, 10.263, 5.189], [4.159, -0.178, 1.074], [4.136, 1.419, 3.116], [6.351, 2.805, 3.14], [6.255, 4.428, 1.099], [4.041, -0.079, 5.225], [4.123, 1.42, 7.371], [6.241, 2.947, 7.329], [6.26, 4.436, 5.179], [4.055, 5.89, 1.155], [4.13, 7.409, 3.099], [6.241, 8.742, 3.049], [6.26, 10.27, 1.109], [4.159, 5.996, 5.111], [4.132, 7.397, 7.356], [6.256, 8.909, 7.457], [6.252, 10.273, 5.208]]}}, "second_layer": {"material": "Zn0.375Cd0.625Se", "cell": "one special quasirandom structure of 32 atoms", "unstrained_a_by_Vegards_law_A": 5.94, "mean_strain_in_plane_percent": -0.93, "strain_along_growth_axis_percent": 0.7, "mean_tensile_stress_in_plane_GPa": -0.9, "mean_bond_lengths_A": {"Cd–Se": 2.628, "Zn–Se": 2.462}, "band_gap_eV": {"HSE06": 1.739, "HSE06 with spin–orbit coupling": 1.631}, "HSE06_valleys_above_conduction_edge_eV": {"Γ": [0.0], "L": [1.7, 1.7, 1.59, 1.59], "X": [2.13, 2.13, 1.99], "Δ": [2.24, 2.24, 2.14]}, "splitting_of_top_two_valence_bands_from_its_parents_under_this_strain_eV": 0.055, "small_cells_own_highest_level_above_the_valence_edge_eV": -0.003, "structure_before_relaxing": {"cell_A": [[8.323, 0.0, 0.0], [0.0, 11.77, 0.0], [0.0, 0.0, 8.447]], "symbols": ["Zn", "Se", "Zn", "Se", "Cd", "Se", "Zn", "Se", "Zn", "Se", "Cd", "Se", "Zn", "Se", "Cd", "Se", "Cd", "Se", "Cd", "Se", "Cd", "Se", "Cd", "Se", "Zn", "Se", "Cd", "Se", "Cd", "Se", "Cd", "Se"], "positions_A": [[0.0, 0.0, 1.056], [0.0, 1.471, 3.168], [2.081, 2.942, 3.168], [2.081, 4.414, 1.056], [0.0, 0.0, 5.28], [0.0, 1.471, 7.392], [2.081, 2.942, 7.392], [2.081, 4.414, 5.28], [0.0, 5.885, 1.056], [0.0, 7.356, 3.168], [2.081, 8.828, 3.168], [2.081, 10.299, 1.056], [0.0, 5.885, 5.28], [0.0, 7.356, 7.392], [2.081, 8.828, 7.392], [2.081, 10.299, 5.28], [4.161, 0.0, 1.056], [4.161, 1.471, 3.168], [6.242, 2.942, 3.168], [6.242, 4.414, 1.056], [4.161, 0.0, 5.28], [4.161, 1.471, 7.392], [6.242, 2.942, 7.392], [6.242, 4.414, 5.28], [4.161, 5.885, 1.056], [4.161, 7.356, 3.168], [6.242, 8.828, 3.168], [6.242, 10.299, 1.056], [4.161, 5.885, 5.28], [4.161, 7.356, 7.392], [6.242, 8.828, 7.392], [6.242, 10.299, 5.28]]}, "structure_after_relaxing": {"cell_A": [[8.323, 0.0, 0.0], [0.0, 11.77, 0.0], [0.0, 0.0, 8.459]], "symbols": ["Zn", "Se", "Zn", "Se", "Cd", "Se", "Zn", "Se", "Zn", "Se", "Cd", "Se", "Zn", "Se", "Cd", "Se", "Cd", "Se", "Cd", "Se", "Cd", "Se", "Cd", "Se", "Zn", "Se", "Cd", "Se", "Cd", "Se", "Cd", "Se"], "positions_A": [[0.038, 0.074, 1.06], [0.118, 1.502, 3.051], [2.044, 3.023, 3.129], [2.074, 4.411, 1.057], [0.034, 0.095, 5.288], [0.115, 1.501, 7.526], [2.037, 3.024, 7.444], [1.95, 4.279, 5.287], [0.039, 5.824, 1.054], [0.012, 7.103, 3.171], [2.036, 8.763, 3.126], [1.967, 10.366, 1.058], [0.038, 5.813, 5.285], [0.013, 7.104, 7.398], [2.036, 8.763, 7.449], [2.08, 10.23, 5.287], [4.136, 0.076, 1.057], [4.052, 1.635, 3.172], [6.289, 3.004, 3.127], [6.237, 4.597, 1.057], [4.131, 0.081, 5.287], [4.048, 1.635, 7.402], [6.286, 3.003, 7.447], [6.341, 4.472, 5.287], [4.112, 5.828, 1.058], [4.158, 7.236, 3.051], [6.296, 8.776, 3.127], [6.364, 10.426, 1.057], [4.09, 5.832, 5.288], [4.159, 7.236, 7.524], [6.296, 8.777, 7.447], [6.246, 10.291, 5.287]]}}, "superlattice_before_relaxing": {"cell_A": [[8.323, 0.0, 0.0], [0.0, 11.77, 0.0], [0.0, 0.0, 33.68]], "symbols": ["Ga", "As", "Ga", "As", "Ga", "Sb", "Ga", "Sb", "Ga", "As", "Ga", "As", "Ga", "Sb", "Ga", "As", "Ga", "Sb", "Ga", "Sb", "Ga", "Sb", "Ga", "Sb", "Ga", "As", "Ga", "As", "Ga", "Sb", "Ga", "Sb", "Ga", "As", "Ga", "As", "Ga", "Sb", "Ga", "Sb", "Ga", "As", "Ga", "As", "Ga", "Sb", "Ga", "As", "Ga", "Sb", "Ga", "Sb", "Ga", "Sb", "Ga", "Sb", "Ga", "As", "Ga", "As", "Ga", "Sb", "Ga", "Sb", "Zn", "Se", "Zn", "Se", "Cd", "Se", "Zn", "Se", "Zn", "Se", "Cd", "Se", "Zn", "Se", "Cd", "Se", "Cd", "Se", "Cd", "Se", "Cd", "Se", "Cd", "Se", "Zn", "Se", "Cd", "Se", "Cd", "Se", "Cd", "Se", "Zn", "Se", "Zn", "Se", "Cd", "Se", "Zn", "Se", "Zn", "Se", "Cd", "Se", "Zn", "Se", "Cd", "Se", "Cd", "Se", "Cd", "Se", "Cd", "Se", "Cd", "Se", "Zn", "Se", "Cd", "Se", "Cd", "Se", "Cd", "Se"], "positions_A": [[0.009, 11.677, 1.14], [0.048, 1.406, 3.105], [1.995, 2.922, 3.047], [2.06, 4.442, 1.114], [0.108, 11.768, 5.129], [0.034, 1.426, 7.355], [2.076, 3.056, 7.458], [2.064, 4.439, 5.201], [0.1, 5.913, 1.144], [0.028, 7.411, 3.101], [2.078, 8.832, 3.127], [2.066, 10.268, 1.085], [0.003, 6.023, 5.128], [0.029, 7.396, 7.361], [2.065, 8.996, 7.332], [2.058, 10.263, 5.189], [4.159, 11.592, 1.074], [4.136, 1.419, 3.116], [6.351, 2.805, 3.14], [6.255, 4.428, 1.099], [4.041, 11.691, 5.225], [4.123, 1.42, 7.371], [6.241, 2.947, 7.329], [6.26, 4.436, 5.179], [4.055, 5.89, 1.155], [4.13, 7.409, 3.099], [6.241, 8.742, 3.049], [6.26, 10.27, 1.109], [4.159, 5.996, 5.111], [4.132, 7.397, 7.356], [6.256, 8.909, 7.457], [6.252, 10.273, 5.208], [0.009, 11.677, 9.521], [0.048, 1.406, 11.486], [1.995, 2.922, 11.428], [2.06, 4.442, 9.495], [0.108, 11.768, 13.51], [0.034, 1.426, 15.736], [2.076, 3.056, 15.838], [2.064, 4.439, 13.582], [0.1, 5.913, 9.525], [0.028, 7.411, 11.482], [2.078, 8.832, 11.508], [2.066, 10.268, 9.466], [0.003, 6.023, 13.509], [0.029, 7.396, 15.742], [2.065, 8.996, 15.713], [2.058, 10.263, 13.569], [4.159, 11.592, 9.455], [4.136, 1.419, 11.497], [6.351, 2.805, 11.521], [6.255, 4.428, 9.48], [4.041, 11.691, 13.606], [4.123, 1.42, 15.752], [6.241, 2.947, 15.71], [6.26, 4.436, 13.56], [4.055, 5.89, 9.536], [4.13, 7.409, 11.479], [6.241, 8.742, 11.43], [6.26, 10.27, 9.49], [4.159, 5.996, 13.492], [4.132, 7.397, 15.737], [6.256, 8.909, 15.838], [6.252, 10.273, 13.589], [0.038, 0.074, 17.822], [0.118, 1.502, 19.813], [2.044, 3.023, 19.89], [2.074, 4.411, 17.819], [0.034, 0.095, 22.05], [0.115, 1.501, 24.288], [2.037, 3.024, 24.205], [1.95, 4.279, 22.048], [0.039, 5.824, 17.816], [0.012, 7.103, 19.933], [2.036, 8.763, 19.888], [1.967, 10.366, 17.82], [0.038, 5.813, 22.046], [0.013, 7.104, 24.16], [2.036, 8.763, 24.21], [2.08, 10.23, 22.049], [4.136, 0.076, 17.819], [4.052, 1.635, 19.934], [6.289, 3.004, 19.889], [6.237, 4.597, 17.819], [4.131, 0.081, 22.049], [4.048, 1.635, 24.164], [6.286, 3.003, 24.209], [6.341, 4.472, 22.049], [4.112, 5.828, 17.82], [4.158, 7.236, 19.813], [6.296, 8.776, 19.889], [6.364, 10.426, 17.819], [4.09, 5.832, 22.05], [4.159, 7.236, 24.286], [6.296, 8.777, 24.209], [6.246, 10.291, 22.048], [0.038, 0.074, 26.281], [0.118, 1.502, 28.272], [2.044, 3.023, 28.349], [2.074, 4.411, 26.278], [0.034, 0.095, 30.509], [0.115, 1.501, 32.747], [2.037, 3.024, 32.664], [1.95, 4.279, 30.507], [0.039, 5.824, 26.275], [0.012, 7.103, 28.392], [2.036, 8.763, 28.347], [1.967, 10.366, 26.279], [0.038, 5.813, 30.505], [0.013, 7.104, 32.619], [2.036, 8.763, 32.669], [2.08, 10.23, 30.508], [4.136, 0.076, 26.278], [4.052, 1.635, 28.393], [6.289, 3.004, 28.348], [6.237, 4.597, 26.278], [4.131, 0.081, 30.508], [4.048, 1.635, 32.623], [6.286, 3.003, 32.668], [6.341, 4.472, 30.508], [4.112, 5.828, 26.279], [4.158, 7.236, 28.272], [6.296, 8.776, 28.348], [6.364, 10.426, 26.278], [4.09, 5.832, 30.509], [4.159, 7.236, 32.745], [6.296, 8.777, 32.668], [6.246, 10.291, 30.508]]}, "superlattice_after_relaxing": {"cell_A": [[8.323, 0.0, 0.0], [0.0, 11.77, 0.0], [0.0, 0.0, 33.68]], "symbols": ["Ga", "As", "Ga", "As", "Ga", "Sb", "Ga", "Sb", "Ga", "As", "Ga", "As", "Ga", "Sb", "Ga", "As", "Ga", "Sb", "Ga", "Sb", "Ga", "Sb", "Ga", "Sb", "Ga", "As", "Ga", "As", "Ga", "Sb", "Ga", "Sb", "Ga", "As", "Ga", "As", "Ga", "Sb", "Ga", "Sb", "Ga", "As", "Ga", "As", "Ga", "Sb", "Ga", "As", "Ga", "Sb", "Ga", "Sb", "Ga", "Sb", "Ga", "Sb", "Ga", "As", "Ga", "As", "Ga", "Sb", "Ga", "Sb", "Zn", "Se", "Zn", "Se", "Cd", "Se", "Zn", "Se", "Zn", "Se", "Cd", "Se", "Zn", "Se", "Cd", "Se", "Cd", "Se", "Cd", "Se", "Cd", "Se", "Cd", "Se", "Zn", "Se", "Cd", "Se", "Cd", "Se", "Cd", "Se", "Zn", "Se", "Zn", "Se", "Cd", "Se", "Zn", "Se", "Zn", "Se", "Cd", "Se", "Zn", "Se", "Cd", "Se", "Cd", "Se", "Cd", "Se", "Cd", "Se", "Cd", "Se", "Zn", "Se", "Cd", "Se", "Cd", "Se", "Cd", "Se"], "positions_A": [[0.012, 11.789, 1.188], [0.048, 1.575, 3.098], [1.993, 3.095, 3.006], [2.056, 4.505, 1.0], [0.106, 11.915, 5.113], [0.033, 1.582, 7.332], [2.075, 3.214, 7.43], [2.062, 4.599, 5.168], [0.102, 5.977, 1.098], [0.035, 7.568, 3.013], [2.078, 8.996, 3.182], [2.056, 10.403, 1.178], [0.001, 6.183, 5.06], [0.032, 7.539, 7.318], [2.066, 9.143, 7.344], [2.059, 10.417, 5.223], [4.145, 11.712, 1.073], [4.137, 1.59, 3.077], [6.355, 2.97, 3.175], [6.252, 4.551, 1.13], [4.047, 11.841, 5.183], [4.127, 1.582, 7.327], [6.245, 3.109, 7.345], [6.262, 4.596, 5.202], [4.044, 5.944, 1.193], [4.121, 7.564, 3.061], [6.239, 8.91, 3.017], [6.263, 10.418, 1.072], [4.16, 6.149, 5.078], [4.132, 7.543, 7.331], [6.258, 9.051, 7.443], [6.254, 10.413, 5.195], [0.009, 11.828, 9.494], [0.051, 1.547, 11.465], [2.002, 3.062, 11.422], [2.061, 4.584, 9.48], [0.102, 11.925, 13.497], [0.017, 1.534, 15.737], [2.065, 3.119, 15.743], [2.059, 4.61, 13.559], [0.102, 6.062, 9.496], [0.034, 7.577, 11.446], [2.084, 8.994, 11.482], [2.07, 10.429, 9.452], [0.004, 6.197, 13.475], [0.031, 7.405, 15.794], [2.055, 9.0, 15.578], [2.058, 10.414, 13.549], [4.162, 11.752, 9.41], [4.139, 1.549, 11.473], [6.352, 2.938, 11.528], [6.256, 4.577, 9.497], [4.057, 11.836, 13.6], [4.159, 1.611, 15.703], [6.273, 3.107, 15.657], [6.271, 4.613, 13.533], [4.055, 6.036, 9.512], [4.128, 7.563, 11.446], [6.239, 8.895, 11.406], [6.26, 10.424, 9.466], [4.163, 6.157, 13.458], [4.143, 7.457, 15.746], [6.279, 8.939, 15.76], [6.263, 10.407, 13.58], [0.029, -0.041, 17.792], [0.119, 1.347, 19.828], [2.045, 2.86, 19.942], [2.086, 4.354, 17.917], [0.04, -0.05, 22.072], [0.113, 1.346, 24.311], [2.042, 2.859, 24.244], [1.948, 4.12, 22.096], [0.042, 5.782, 17.843], [0.015, 6.945, 20.017], [2.042, 8.595, 19.796], [1.988, 10.246, 17.729], [0.034, 5.649, 22.117], [0.013, 6.96, 24.201], [2.031, 8.633, 24.175], [2.073, 10.064, 21.983], [4.162, -0.014, 17.879], [4.062, 1.499, 20.023], [6.297, 2.869, 19.826], [6.242, 4.465, 17.719], [4.12, -0.085, 22.115], [4.046, 1.468, 24.223], [6.281, 2.845, 24.186], [6.34, 4.309, 22.02], [4.123, 5.799, 17.759], [4.168, 7.069, 19.851], [6.299, 8.599, 19.929], [6.361, 10.261, 17.858], [4.088, 5.671, 22.094], [4.151, 7.1, 24.311], [6.295, 8.631, 24.22], [6.249, 10.148, 22.063], [0.035, -0.074, 26.307], [0.114, 1.361, 28.29], [2.043, 2.875, 28.363], [2.074, 4.262, 26.299], [0.04, -0.061, 30.52], [0.125, 1.361, 32.777], [2.049, 2.952, 32.765], [1.959, 4.102, 30.536], [0.031, 5.663, 26.304], [0.008, 6.928, 28.423], [2.027, 8.596, 28.354], [1.956, 10.201, 26.28], [0.036, 5.627, 30.536], [0.027, 7.098, 32.556], [2.034, 8.811, 32.82], [2.072, 10.07, 30.51], [4.13, -0.093, 26.337], [4.05, 1.493, 28.431], [6.285, 2.866, 28.332], [6.227, 4.446, 26.258], [4.11, -0.077, 30.53], [4.011, 1.384, 32.73], [6.239, 2.838, 32.701], [6.329, 4.297, 30.519], [4.106, 5.69, 26.305], [4.156, 7.074, 28.311], [6.298, 8.61, 28.359], [6.364, 10.27, 26.297], [4.084, 5.678, 30.561], [4.139, 7.198, 32.744], [6.292, 8.777, 32.736], [6.24, 10.164, 30.483]]}, "run_times": ["r²SCAN+rVV10 relaxation of a strained layer in VASP, 2 runs (32 atoms): 1,103 to 1,972 s each on 16 vCPUs (AMD EPYC, Intel Xeon).", "r²SCAN and HSE06 levels of a strained layer in VASP, 2 runs (32 atoms): 1,917 to 2,667 s each on 16 vCPUs (AMD EPYC, Intel Xeon).", "r²SCAN levels of a strained layer, without and with spin–orbit coupling, in VASP, 2 runs (32 atoms): 488 to 835 s each on 16 vCPUs (AMD EPYC, Intel Xeon).", "r²SCAN relaxation of the superlattice in VASP (128 atoms): 3,579 s on 60 vCPUs (Intel Xeon)."]}